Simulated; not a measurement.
{"formula": "Tl3Pu2HfS6", "space_group": "C2/m", "property": "relaxed structure and formation energy", "method": {"name": "r²SCAN+rVV10", "program": "dft", "known_error": "On compounds of Pa to Cm in our tests, with or without rVV10, it missed over 50 measured formation enthalpies by 0.07 to 0.08 eV per atom and 147 volumes by 2.2% on average."}, "notes": ["A learned potential took the relaxation's first steps, and DFT finished it. No distortion of lower symmetry was looked for, except any that an order of spins or orbitals brings, so the crystal may be unstable against one.", "The values with spin–orbit coupling rest on a further run, with no atom moved and the spins started along c. All the others leave it out. With Pa to Cm we haven't tested the coupling's effect on the formation energy against measurement, and it can differ much between functionals and between programs.", "The hull is built from a list of measured and predicted phases of these elements, in the same method. Most of those were relaxed by a learned potential and then loosely by DFT, which in a few left the potential's cell as it was.", "In our tests the cohesive energies of 22 transition metals missed by 0.4 eV per atom on average, and a compound carries its elements' errors in proportion.", "In our tests the cohesive energies of Th to Cm missed by up to 1 eV per atom.", "Without spin–orbit coupling, which lowers free atoms of Tl, Pb, Bi and Po, the cohesive energy is too high.", "The density takes Pu's mass number as 244.", "The states at the Fermi level are averaged over about 0.1 eV.", "A label such as Tl1 counts that element's sites, in the structure's order.", "Our list of phases has no other structure of this formula, so none was compared.", "A partly filled 5f shell has several states in r²SCAN, and a calculation can end in one that is up to 0.1 eV per atom above the lowest, with another gap and another ranking of the magnetic orders. In our tests, r²SCAN's volumes for metals with moments on plutonium ran from 6% too small to 10% too large.", "The moments on plutonium are the spins alone, without the orbital moment, which opposes the spin and is usually as large or larger. The real moments on plutonium, and their order, may be quite different, and in many such metals they vanish. With five 5f electrons plutonium's real moment is about 1 μB at most, and with six it is zero, so a larger spin here doesn't mean a larger real moment.", "Plutonium has no stable isotope, so this crystal is radioactive.", "DFT can miss strong correlation in the 5f bands of plutonium, so the real states at the Fermi level may be quite different.", "r²SCAN+rVV10 can give a metal moments that are too large, or that the real one lacks, and can choose the wrong order."], "caution": "Some of these results are doubtful; see the notes after them.", "values": {"formation_energy_eV_per_atom": -1.441, "energy_above_hull_meV_per_atom": 47, "cohesive_energy_eV_per_atom": 4.74, "band_gap_eV": 0.0, "states_at_fermi_level_per_eV_per_atom": 0.5, "unenhanced_sommerfeld_coefficient_mJ_per_K2_per_mol_of_atoms": 1.18, "density_g_per_cm3": 8.01, "volume_Å3_per_atom": 25.43, "magnetic_order": "ferromagnetic", "kind_of_order_is_decided_in_this_method": false, "net_moment_μB_per_formula_unit": 11.0, "formation_energy_with_spin_orbit_eV_per_atom": -1.387, "band_gap_with_spin_orbit_eV": 0.0, "states_at_fermi_level_with_spin_orbit_per_eV_per_atom": 0.51, "dimensions_of_bonding": 3, "is_polar": false, "nearest_neighbours_Å": {"Hf–S": 2.57, "Pu–S": 2.79, "Tl–S": 3.16}, "neighbours": {"Tl1": "6 S (4 at 3.16 and 2 at 3.30 Å) [TlS₆ octahedron, angles 71 to 109°]", "Tl2": "6 S (4 at 3.16 and 2 at 3.31 Å) [TlS₆ octahedron, angles 71 to 106°]", "Pu": "6 S (2 at 2.79, 2 at 2.81 and 2 at 2.83 Å) [PuS₆ octahedron, angles 79 to 95°]", "Hf": "6 S (4 at 2.57 and 2 at 2.60 Å) [HfS₆ octahedron]", "S1": "1 Hf at 2.60 Å, 2 Pu at 2.83 Å and 3 Tl (2 at 3.16 and 1 at 3.30 Å)", "S2": "1 Hf at 2.57 Å, 2 Pu at 2.79 and 2.81 Å and 3 Tl (2 at 3.16 and 1 at 3.31 Å)"}, "shortest_distances_of_other_pairs_Å": {"Tl–Tl": 3.91, "Pu–Pu": 3.96, "Pu–Hf": 3.97}, "lowest_mixture_of_other_formulas": [{"formula": "Tl4HfS4", "space_group": "P-1", "share_of_atoms": 0.375, "formation_energy_eV_per_atom": -0.945, "structure_is_from": "the Materials Project"}, {"formula": "Pu2HfS5", "space_group": "Pnma", "share_of_atoms": 0.333, "formation_energy_eV_per_atom": -2.052, "structure_is_by_analogy": true}, {"formula": "Pu2S3", "space_group": "Pnma", "share_of_atoms": 0.208, "formation_energy_eV_per_atom": -2.157, "structure_is_by_analogy": true}, {"formula": "Tl", "share_of_atoms": 0.083}], "energy_above_that_mixture_meV_per_atom": 47}, "structure": {"cell": {"a": 6.896, "b": 11.963, "c": 7.745, "beta": 107.17}, "sites": [["Tl", "2a", 0, 0, 0], ["Tl", "4g", 0, 0.3272, 0], ["Pu", "4h", 0, 0.1653, 0.5], ["Hf", "2d", 0, 0.5, 0.5], ["S", "4i", 0.2615, 0, 0.7046], ["S", "8j", 0.2187, 0.3465, 0.6953]], "relaxed_in": "r²SCAN+rVV10", "before_relaxation": {"source": "a calculated one from the Alexandria database", "space_group": "C2/m", "cell": {"a": 6.899, "b": 11.917, "c": 7.858, "beta": 106.9}, "sites": [["Tl", "2a", 0, 0, 0], ["Tl", "4g", 0, 0.329, 0], ["Pu", "4h", 0, 0.1662, 0.5], ["Hf", "2d", 0, 0.5, 0.5], ["S", "4i", 0.2549, 0, 0.6966], ["S", "8j", 0.2195, 0.3444, 0.6914]]}}, "notes_on_the_results": {"notes": ["Through its 6 S, each Tl shares edges with 6 Tl, 4 Pu and 2 Hf, and corners with 4 Pu and 2 Hf. Through its 6 S, Pu shares edges with 6 Tl, 3 Pu and 3 Hf, and corners with 6 Tl. Through its 6 S, Hf shares edges with 6 Tl and 6 Pu, and corners with 6 Tl.", "The formation energy is relative to hcp Tl, distorted δ-Pu (not its usual form, antiferromagnetic in r²SCAN+rVV10, unlike the real metal), hcp Hf and orthorhombic S₈.", "The magnetic order is undecided, since the lowest states are too close to rank with confidence."]}, "run_times": {"relaxation_and_ground_state": ["The learned potential PET-OMat, first guess at the structure, which DFT may not use (12 atoms): 13 s on 4 vCPUs (Intel Xeon).", "r²SCAN+rVV10 single point (12 atoms, 32 k-points, spin-polarised): 1.8 min on 4 vCPUs (Intel Xeon).", "r²SCAN+rVV10 single point, 17 runs (spin-polarised, light settings): from 30 s (24 atoms, 54 k-points) to 9.8 min (48 atoms, 40 k-points) on 16 vCPUs, summing to 29 min.", "r²SCAN+rVV10 relaxation, 3 runs (spin-polarised): from 3.6 min (12 atoms, 294 k-points, 2 steps) to 17 min (24 atoms, 147 k-points, 4 steps) on 16 vCPUs (Intel Xeon), summing to 27 min.", "r²SCAN+rVV10 single point with band energies, 2 runs (12 atoms, 294 k-points, spin-polarised): 83 s (bands at 227 k-points) and 3.0 min (bands at 10 k-points) on 16 vCPUs.", "r²SCAN+rVV10 single point with density of states (12 atoms, 80 k-points, 640-point k-mesh for the density of states, spin-polarised): 92 s on 16 vCPUs (Intel Xeon).", "r²SCAN+rVV10+SOC single point with density of states (12 atoms, 80 k-points, 640-point k-mesh for the density of states): 4.2 min on 16 vCPUs (AMD EPYC).", "Together these used 18 vCPU-hours."]}}